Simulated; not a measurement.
{"formula": "Na2RuNbO6", "space_group": "P2_1/c", "property": "Mössbauer parameters", "of": {"nucleus": "99Ru"}, "method": {"name": "r²SCAN", "program": "dft", "known_error": "In our tests its isomer shifts missed 11 measured ones by 0.06 mm/s on average, of a range of 1.9."}, "notes": ["The parameters are for atoms at rest. Velocities are for the γ ray of 89.4 keV. The coupling is eQVzz, for the excited level's tabulated quadrupole moment Q of +231 mb (Stone, IAEA, INDC(NDS)-0833, 2021).", "The hyperfine field rests on the calculated magnetic order, leaves out its orbital and dipolar parts, which can be as large, and isn't given as a value. In our tests on two oxides, with parallel spins, it was 0.9 and 2.9 times the measured one.", "The isomer shift is against Ru metal, from the density at the nucleus by a straight line that is fitted to the measured shifts of 11 sites. Four of those are complex ions, which we calculated in salts of our own choice. We haven't compared this nucleus's calculated couplings with measured ones.", "The gradients are those of the magnetic state, whose order, uneven filling of the orbitals or slight distortion can give a site a gradient or an asymmetry that the structure's symmetry forbids.", "The gradient at Ru depends on how its open d shell is filled, which spin–orbit coupling, left out here, can change. In our tests on four salts of Fe with nearly degenerate d orbitals, the splittings were mostly 1.6 to 3 times too large.", "The remaining notes are on the crystal's structure and ground state.", "Without a U, r²SCAN can turn an insulating oxide or halide with moments into a metal.", "r²SCAN can give a metal moments that are too large, or that the real one lacks, and can choose the wrong order."], "caution": "The crystal's structure or ground state is in some doubt; see the notes after the results.", "values": {"sites": {"Ru": {"isomer_shift_mm_per_s": 0.08, "quadrupole_coupling_mm_per_s": 0.03, "Vzz_1e21_V_per_m2": 0.39, "asymmetry": 0.64, "Vzz_axis": "towards a neighbouring O", "contact_hyperfine_field_T": null}}}, "structure": {"cell": {"a": 5.393, "b": 5.438, "c": 9.384, "beta": 125.05}, "sites": [["Na", "4e", 0.2464, 0.0275, 0.7498], ["Ru", "2a", 0, 0, 0], ["Nb", "2d", 0.5, 0, 0.5], ["O", "4e", 0.1742, 0.2122, 0.4685], ["O", "4e", 0.2566, 0.7072, 0.4682], ["O", "4e", 0.3093, 0.0121, 0.2472]], "relaxed_in": "r²SCAN", "starting_structure": "a calculated one from the Open Quantum Materials Database"}, "ground_state": {"method": "r²SCAN", "program": "dft", "energy_above_hull_meV_per_atom": 10, "magnetic_order": "antiferromagnetic"}, "notes_on_the_results": {"notes": ["At Ru the calculation gives a contact hyperfine field of size 46.2 T.", "By Löwdin's projections, Ru's d orbitals hold 5.94 electrons, and dxy + dx²−y² − (dxz + dyz)/2 − dz² is +0.01, with z along the axis of Vzz. These counts move charge from anions to cations, so they compare only between sites with like neighbours, and to about 0.03 electron. A positive imbalance makes Vzz more positive, but uneven p orbitals, which aren't counted, often outweigh it.", "The remaining notes are on the crystal's structure and ground state.", "The ground state leaves out spin–orbit coupling, which is strong on Ru, and can change or remove the moments, and with them the order and any gap."]}, "run_times": {"this_property": ["r²SCAN single point with electric field gradients, 2 runs (20 atoms, spin-polarised): 2.4 min (392 k-points) and 2.4 min (840 k-points) on 16 vCPUs.", "r²SCAN single point (20 atoms, 392 k-points, spin-polarised): 1.7 min on 16 vCPUs (AMD EPYC).", "Together these used 1.7 vCPU-hours."]}}